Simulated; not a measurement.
{"formula": "KBr2Cl", "space_group": "Cm", "property": "spin–orbit splittings at the band edges", "method": {"name": "r²SCAN with spin–orbit coupling", "program": "dft", "known_error": "In our tests on 11 semiconductors with no atom heavier than tellurium, r²SCAN's split-off energies were typically 5% under the measured ones (in Carrier and Wei, arXiv:cond-mat/0403409), while its gaps are usually too narrow, and its spin splittings have had only one test against measurement (Sakano et al., arXiv:1205.3005)."}, "notes": ["The bands, and so the gap, were made self-consistent with spin–orbit coupling, with no atom moved.", "Coordinates of k are in the reciprocal axes of the conventional cell.", "The remaining notes are on the crystal's structure and ground state.", "The gap of a halide in r²SCAN+rVV10 is typically 25 to 35% too narrow, by our tests."], "caution": "The crystal's structure or ground state is in some doubt; see the notes after the results.", "values": {"r²SCAN_gap_without_the_coupling_eV": 2.25, "r²SCAN_gap_with_the_coupling_eV": 2.14, "valence_top_at": "near k = (1, 0.01, 0.5)", "conduction_bottom_at": "near k = (0.42, 0, 0.26)", "valence_spin_splitting_meV": 1, "valence_spin_splitting_coefficient_α_eV_Å": "under 0.05", "conduction_spin_splitting_meV": 7}, "structure": {"cell": {"a": 9.571, "b": 4.871, "c": 5.484, "beta": 82.35}, "sites": [["K", "2a", 0, 0, 0], ["Br", "2a", 0.3152, 0, 0.2882], ["Br", "2a", 0.5062, 0, 0.5555], ["Cl", "2a", 0.6908, 0, 0.8359]], "relaxed_in": "r²SCAN+rVV10", "starting_structure": "a calculated one from the Alexandria database"}, "ground_state": {"method": "r²SCAN+rVV10", "program": "dft", "energy_above_hull_meV_per_atom": 49, "magnetic_order": "none"}, "notes_on_the_results": {"notes": ["Without the coupling, neither edge is a threefold level that lies clear of the other bands, so no split-off energy is given.", "Spins at the valence edge: the band's two branches lie 1.1 meV apart. The edge lies 0.018 Å⁻¹ from the zone-boundary point k = (1, 0, 0.5), where time reversal makes them meet, and under 1 meV higher than the band there. Near that point they have no splitting that is linear in k, or one with a coefficient under 0.05 eV Å. The fit gives about 0.029, which is too small to be resolved here.", "Spins at the conduction edge: the band's two branches lie 7.0 meV apart. The edge is a valley away from the k-points at which time reversal makes them meet, so it has no linear coefficient.", "The remaining notes are on the crystal's structure and ground state.", "The crystal's relaxation moved far from the starting structure.", "The crystal lies 49 meV per atom above another structure of this formula, one from our own calculations in space group Pnma."]}, "run_times": {"this_property": ["r²SCAN single point, 2 runs (4 atoms): 5 s (72 k-points) and 11 s (300 k-points) on 4 vCPUs (Intel Xeon).", "r²SCAN single point with band energies, 3 runs (4 atoms, 72 k-points): from 7 s (bands at 25 k-points) to 16 s (bands at 155 k-points) on 4 vCPUs (Intel Xeon), summing to 34 s.", "r²SCAN+SOC single point with band energies (4 atoms, 72 k-points, with a search for the band edges over many further k-points): 16 s on 16 vCPUs (Intel Xeon).", "Together these used 7.6 vCPU-minutes."]}}